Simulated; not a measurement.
{"material": "amorphous In₂O₃", "defect": "Ni in place of In", "method": "These results are calculated by density functional theory, in the hybrid HSE06 unless a key names another functional. The film is modelled by 6 periodic cells, with no surface, which were chosen from 8 for a low energy and a wide gap. First the learned potential PET-MAD-S 1.6 quenched them from the melt at about 60 K/ps, with springs to keep hot anions from pairing. r²SCAN then aged each by keeping whichever of over 100 local disturbances lowered it, and r²SCAN+rVV10 relaxed it to zero stress. Plain r²SCAN then relaxed its atoms once more. Each site is a random In atom of a cell. The film only relaxes about the defect, and isn't melted or annealed with it, so an impurity that was there during growth may be bonded otherwise. Our plane-wave PAW DFT code relaxed each charge at fixed volume and spin, first in r²SCAN (500 eV) from distorted starts and from the neighbouring charges' structures, and then in HSE06 (450 eV) from the best of those, at the k-point (¼, ¼, ¼), with Γ too for the band edges. Spin–orbit coupling and zero-point motion are left out. Charged cells have Kumagai and Oba's correction, and vertical levels that of Gake et al., both in our own code, with the film's dielectric constants from perturbation theory in r²SCAN, at Γ in one to three of its cells.", "known_error": "In our tests, mostly on vacancies, H and main-group guests in oxides and nitrides, a site's thermodynamic level in HSE06 moved by 0.05 eV in VASP at the same structures (root mean square), by 0.2 in a cell four times as large, and by 0.2 with 60% more starts, which moved a mean of six sites by 0.1. Most hardly moved, and a few by 1 eV or more. Those starts moved HSE06's vertical levels by 0.4 eV, and formation energies in both HSE06 and r²SCAN by 0.2, apart from two sites in Si₃N₄. Where we compared them, HSE06's gaps of such cells lay from about 1.5 eV under measured ones (SiO₂ and AlN) to about 1 over (Nb₂O₅), so whether a level near an edge is in a real film's gap isn't settled.", "check_against_measurements": "In HSE06, eleven vertical levels in amorphous oxides were 0.9 eV from measured absorption, photoemission and detrapping energies (root mean square), which misses our bar of 0.6, though an absorption also has the attraction that these leave out. The error in a change was 1.2 eV, against 2.1 for predicting none. HSE06's thermodynamic levels in two silicate glasses failed against redox potentials in melts: under 80% of pairs were in order, and changes were worse than predicting none. A melt compensates each charge and these cells don't, and the errors follow the defect's charge, by about 1 eV for each unit.", "definitions": "A level is the Fermi level at which two relaxed charges are equal in energy, whatever barrier lies between them. A vertical level keeps the atoms of its first charge, and has no attraction between electron and hole. Each method's edges are its own highest filled and lowest empty levels of the same cell with nothing added. They can be tail states, and they and the film's own traps can lie on the miscoordinated atoms that a fast quench leaves. U is the level at which a charge gains an electron less that at which it loses one. It is given only at sites where every carrier is on or beside the defect, and the spin on the Ni changes in both steps with no bond between anions made or broken, so its mean needn't be the difference of the mean levels. A carrier counts as spread if under about half of it lies in a sphere of 15 atoms' volume. So small a cell can't hold a shallow, hydrogen-like state. A state with no unpaired electron is spin-restricted. Each method has its own state of each charge, which is the lowest that it found, except that one with a spread carrier has to be 0.7 eV lower to count, and one with a carrier trapped elsewhere 0.5 eV. Charges that weren't tried can be lower, as the film itself can trap further carriers. A bond is any contact within 0.45 Å of the covalent radii's sum that no third atom bridges at over 80°. Formation energies have the Fermi level at the method's own valence edge, and exchange atoms with fcc Ni and tetragonal In. They leave out what the glass itself gained, where undoing the defect shows a gain. If the Ni held all the change, its formal valence would be the charge plus 3. An atom's spin or share is that in its Voronoi cell.", "charges_tried": ["+1", "0", "−1", "−2"], "site": "5 of 6", "place_angstrom": [9.35, 2.78, 10.25], "bonds_of_the_In_that_was_there_in_r2scan": "O at 2.06, O at 2.13, O at 2.14, O at 2.20, O at 2.25 Å", "the_host_cells_atoms_by_number_of_bonds_in_r2scan": {"In": {"4": 1, "5": 16, "6": 25}, "O": {"3": 18, "4": 45}}, "structure_before_relaxing_made_from_the_r2scan_host": {"lattice_angstrom": [[11.082, 0.088, -0.515], [0.084, 11.219, 0.023], [-0.516, 0.017, 11.372]], "positions_angstrom": {"In1": [3.21, 7.1, 1.6], "In2": [7.76, 7.06, 2.15], "In3": [7.23, 2.77, 7.62], "In4": [1.59, 1.68, 11.07], "In5": [4.67, 5.06, 7.81], "In6": [4.17, 2.0, 8.85], "In7": [0.44, 5.51, 0.31], "In8": [4.69, 6.57, 4.82], "In9": [-0.03, 9.4, 11.03], "In10": [6.62, 4.74, 10.38], "In11": [10.27, 2.87, 4.94], "In12": [2.03, 4.19, 6.14], "In13": [7.79, 0.8, 4.27], "In14": [5.88, 9.59, 2.87], "In15": [7.46, 8.31, 5.59], "In16": [10.37, 0.81, 7.76], "In17": [8.93, 3.39, 1.87], "In18": [9.41, 5.43, 7.63], "In19": [0.04, 0.72, 2.55], "In20": [10.26, 8.63, 7.57], "In21": [7.61, 4.67, 4.9], "In22": [3.17, 10.27, 1.17], "In23": [5.38, -0.2, 6.3], "In24": [1.41, 6.4, 8.99], "In25": [2.42, 9.97, 8.76], "In26": [5.77, 4.24, 2.2], "In27": [1.27, 4.18, 2.99], "In28": [5.88, 1.47, 0.74], "In29": [10.54, 6.9, 4.77], "In30": [8.58, 10.85, 1.21], "In31": [5.67, 8.15, 8.27], "In32": [0.11, 8.11, 2.44], "In33": [7.49, 10.87, 8.99], "In34": [2.67, 9.39, 4.57], "In35": [10.71, 10.42, 4.84], "In36": [3.27, 1.39, 3.31], "In37": [5.89, 9.52, -0.27], "In38": [2.15, 0.8, 6.39], "In39": [2.9, 4.56, 11.06], "In40": [8.24, 7.45, 10.25], "In41": [4.92, 3.01, 5.35], "O42": [6.7, 10.21, 4.72], "O43": [1.82, 8.74, 1.4], "O44": [0.97, 8.45, 9.26], "O45": [10.6, 10.17, 0.95], "O46": [9.93, 4.34, 0.31], "O47": [9.5, 8.92, 5.66], "O48": [8.37, 2.82, 3.85], "O49": [9.68, 10.19, 8.94], "O50": [6.86, 9.66, 7.29], "O51": [3.96, 1.11, 5.29], "O52": [8.23, 4.2, 9.09], "O53": [4.55, 5.49, 1.16], "O54": [7.71, 6.32, 0.2], "O55": [0.66, 10.52, 7.33], "O56": [10.6, 7.63, -0.2], "O57": [1.55, 10.74, 10.7], "O58": [6.84, 0.37, 2.34], "O59": [4.86, 2.38, 2.39], "O60": [2.57, 0.8, 8.45], "O61": [7.72, 5.04, 2.74], "O62": [6.73, 0.17, 10.93], "O63": [2.75, 3.33, 4.2], "O64": [5.63, 3.45, 9.09], "O65": [1.21, 6.13, 2.27], "O66": [6.93, 8.95, 9.85], "O67": [3.42, 7.65, 3.67], "O68": [1.97, 0.9, 1.71], "O69": [6.42, 7.64, 3.71], "O70": [8.74, 7.32, 8.28], "O71": [9.57, 11.17, 3.2], "O72": [7.42, 9.04, 1.39], "O73": [0.33, 4.84, 4.98], "O74": [9.01, 3.77, 6.41], "O75": [10.92, 2.77, 2.84], "O76": [11.05, 2.01, 9.34], "O77": [1.33, 0.1, 4.44], "O78": [5.76, 7.34, 6.39], "O79": [4.69, 11.21, 0.14], "O80": [4.67, 8.66, 1.22], "O81": [0.08, 6.66, 7.31], "O82": [2.88, 4.98, 8.99], "O83": [5.43, 4.7, 4.19], "O84": [6.99, 3.3, 0.66], "O85": [9.53, 1.6, 0.71], "O86": [5.79, 12.0, 8.19], "O87": [5.74, 6.25, 9.14], "O88": [3.49, 2.55, 10.79], "O89": [9.59, 0.9, 5.74], "O90": [1.75, 3.68, 0.8], "O91": [9.65, 7.33, 2.91], "O92": [4.15, 9.03, 9.37], "O93": [0.89, 2.47, 6.62], "O94": [6.27, 4.3, 6.54], "O95": [0.7, 8.58, 4.52], "O96": [3.92, 10.51, 3.19], "O97": [3.43, 9.99, 6.46], "O98": [1.84, 6.4, 11.13], "O99": [6.57, 1.68, 5.75], "O100": [8.49, 1.46, 8.64], "O101": [3.35, 5.79, 6.27], "O102": [3.7, 3.16, 7.07], "O103": [-0.19, 5.17, 9.62], "O104": [8.58, 6.38, 5.56], "Ni105": [9.35, 2.78, 10.25]}}, "gap_in_hse06_ev": 2.21, "gap_in_r2scan_ev": 1.24, "levels": [{"charges": "+1/0", "above_valence_edge_in_hse06_ev": 0.66, "below_conduction_edge_in_hse06_ev": 1.55, "above_valence_edge_in_r2scan_ev": 0.24, "notes_on_hse06": ["Here the spin changes on the atoms beside the Ni, and hardly on the Ni itself."]}, {"charges": "0/−1", "above_valence_edge_in_hse06_ev": 1.22, "below_conduction_edge_in_hse06_ev": 0.99, "above_valence_edge_in_r2scan_ev": 1.08}, {"charges": "−1/−2", "above_valence_edge_in_hse06_ev": null, "below_conduction_edge_in_hse06_ev": null, "notes_on_hse06": ["Here there is no value, as a carrier is spread over the cell at charge −2."]}], "vertical_levels": [{"from_charge": "+1", "to_charge": "0", "above_valence_edge_in_hse06_ev": 1.78, "below_conduction_edge_in_hse06_ev": 0.43}, {"from_charge": "0", "to_charge": "−1", "above_valence_edge_in_hse06_ev": 2.2, "below_conduction_edge_in_hse06_ev": 0.01}, {"from_charge": "−1", "to_charge": "0", "above_valence_edge_in_hse06_ev": 0.21, "below_conduction_edge_in_hse06_ev": 2.0}], "states_in_hse06": [{"charge": "+1", "unpaired_electrons": 4, "carriers": "on or beside the defect", "lowest_of_the_charges_tried_at_fermi_levels": "below 0.66 eV", "formation_energy_in_r2scan_ev": 2.71, "correction_included_in_hse06_ev": 0.05, "bonds_of_the_added_Ni": "O at 1.83, O at 1.90, O at 1.95, O at 2.08, O at 2.14 Å", "atoms_with_most_spin": [{"atom": "Ni105", "spin": 2.08}, {"atom": "O46", "spin": 0.91, "from_the_added_atom_angstrom": 2.1, "bonds": "Ni at 2.14, In at 2.20, In at 2.22 Å"}, {"atom": "O76", "spin": 0.29, "from_the_added_atom_angstrom": 1.8, "bonds": "Ni at 1.83, In at 2.07, In at 2.15 Å"}, {"atom": "O52", "spin": 0.28, "from_the_added_atom_angstrom": 1.9, "bonds": "Ni at 1.90, In at 2.13, In at 2.32, In at 2.52 Å"}], "other_minima": [{"uncorrected_energy_over_this_in_hse06_ev": 0.32, "unpaired_electrons": 2}, {"uncorrected_energy_over_this_in_hse06_ev": 0.63, "unpaired_electrons": 0}], "unpaired_electrons_tried_in_either_method": [0, 2, 4], "starts": {"HSE06": 3, "r²SCAN": 16}, "largest_force_ev_per_angstrom": 0.047, "relaxed_positions_of_atoms_that_moved_over_0.15_angstrom": {"In4": [1.48, 1.79, 11.11], "In18": [9.56, 5.42, 7.62], "O46": [10.06, 4.15, 0.22], "O52": [8.39, 3.98, 9.33], "O54": [7.99, 6.13, 0.21], "O76": [10.83, 2.0, 9.47], "O82": [3.02, 5.14, 9.03], "O86": [5.68, 11.86, 8.26], "O87": [5.89, 6.2, 9.14], "O88": [3.34, 2.6, 10.71], "Ni105": [9.26, 2.55, 10.23]}}, {"charge": "0", "unpaired_electrons": 3, "carriers": "on or beside the defect", "lowest_of_the_charges_tried_at_fermi_levels": "above 0.66 eV and below 1.22 eV", "formation_energy_in_r2scan_ev": 2.95, "bonds_of_the_added_Ni": "O at 1.84, O at 1.95, O at 1.96, O at 2.02, O at 2.30 Å", "atoms_with_most_spin": [{"atom": "Ni105", "spin": 2.1}, {"atom": "O76", "spin": 0.27, "from_the_added_atom_angstrom": 1.8, "bonds": "Ni at 1.84, In at 2.08, In at 2.16 Å"}, {"atom": "O52", "spin": 0.19, "from_the_added_atom_angstrom": 1.9, "bonds": "Ni at 1.95, In at 2.13, In at 2.24, In at 2.36 Å"}, {"atom": "O46", "spin": 0.17, "from_the_added_atom_angstrom": 2.0, "bonds": "Ni at 1.96, In at 2.09, In at 2.11 Å"}], "other_minima": [{"uncorrected_energy_over_this_in_hse06_ev": 0.04, "unpaired_electrons": 1}], "unpaired_electrons_tried_in_either_method": [1, 3], "starts": {"HSE06": 2, "r²SCAN": 13}, "largest_force_ev_per_angstrom": 0.042, "relaxed_positions_of_atoms_that_moved_over_0.15_angstrom": {"O46": [9.99, 4.18, 0.22], "O52": [8.39, 4.0, 9.19], "O76": [10.84, 2.03, 9.49], "O82": [3.03, 5.15, 9.05], "O86": [5.69, 11.88, 8.23], "O87": [5.92, 6.21, 9.09]}}, {"charge": "−1", "unpaired_electrons": 2, "carriers": "on or beside the defect", "lowest_of_the_charges_tried_at_fermi_levels": "above 1.22 eV", "formation_energy_in_r2scan_ev": 4.03, "correction_included_in_hse06_ev": 0.19, "bonds_of_the_added_Ni": "O at 1.97, O at 2.04, O at 2.07, O at 2.21, O at 2.24 Å", "atoms_with_most_spin": [{"atom": "Ni105", "spin": 1.76}], "unpaired_electrons_tried_in_either_method": [0, 2], "starts": {"HSE06": 1, "r²SCAN": 11}, "largest_force_ev_per_angstrom": 0.011, "relaxed_positions_of_atoms_that_moved_over_0.15_angstrom": {"In4": [1.44, 1.78, 11.11], "In10": [6.77, 4.69, 10.35], "O46": [9.89, 4.23, 0.21], "O76": [10.89, 2.03, 9.41], "O82": [2.99, 5.12, 9.04], "O86": [5.65, 11.84, 8.25], "O88": [3.35, 2.57, 10.72]}}, {"charge": "−2", "unpaired_electrons": 3, "carriers": "some spread over the cell", "bonds_of_the_added_Ni": "O at 1.97, O at 2.03, O at 2.08, O at 2.21, O at 2.23 Å", "atoms_with_most_spin": [{"atom": "Ni105", "spin": 1.77}], "other_minima": [{"uncorrected_energy_over_this_in_hse06_ev": 0.0, "unpaired_electrons": 1}], "unpaired_electrons_tried_in_either_method": [1, 3], "starts": {"HSE06": 4, "r²SCAN": 12}, "largest_force_ev_per_angstrom": 0.01, "relaxed_positions_of_atoms_that_moved_over_0.15_angstrom": {"In4": [1.45, 1.77, 11.1], "In10": [6.77, 4.69, 10.35], "O46": [9.89, 4.23, 0.21], "O76": [10.89, 2.03, 9.41], "O82": [3.0, 5.11, 9.04], "O86": [5.63, 11.82, 8.26]}}]}